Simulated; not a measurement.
{"formula": "La2Ir4GeP3", "space_group": "P-4m2", "property": "orbital make-up of the electronic states", "method": {"name": "r²SCAN, with Löwdin's projections of the states", "program": "our DFT code", "known_error": "In our tests on 61 crystals, our DFT code and VASP agreed within 0.05 eV on a centre and 1 point on a share nine times in ten, but another choice of orbitals often changes a share by 10 to 60% of itself, and typically moves a centre by 0.1 eV, or by 0.3 for an early metal's d and 0.7 for a metal's p."}, "notes": ["Our DFT code projects the states on free atoms' orbitals, made orthogonal by Löwdin's method, and our own script averages over energy, so counts and shares are approximate.", "A shell's centre is the mean energy of the middle 80% of its filled states, over all its element's atoms, and its marks are the means around their 10% and 90% points. Its count includes its share of the bonds, so a formally empty shell has one too.", "Energies are from the Fermi level, and states are counted down to −12 eV, or −17 for La 5d, Ge 4s, Ge 4p and P 3p. A shell may have gaps between its marks, so its centre is a mean and needn't be a level. Weight in a distant band can pull a mark far out, and the centre too.", "Densities of states are of both spins, and are converged to about 5%, except beside narrow peaks and in dips. Those at the Fermi level are averaged over about 0.1 eV, so beside a steep edge they take in its tail.", "The rest of the states lies in shells that aren't named, such as most elements' outer s, or in no orbital, as between the atoms. Most metals' empty p shells aren't projected on, so their neighbours' counts and shares take in part of that weight.", "The d shell of La is wide enough to take in part of the neighbours' states, so its weight in the filled states and at the Fermi level can be too high.", "The f shell of La is empty in the free atom, so its count is mixed in from other states, and its weight in the filled states and at the Fermi level depends much on the projection.", "These states are calculated without spin–orbit coupling, which would split Ir 5d."], "values": {"filled_shells": {"La 5d": {"electrons_per_atom": 2.3, "centre_eV": -3.22, "lower_mark_eV": null, "upper_mark_eV": -0.4}, "La 4f": {"electrons_per_atom": 0.2, "centre_eV": -2.21, "lower_mark_eV": -5.7, "upper_mark_eV": -0.3}, "Ir 5d": {"electrons_per_atom": 7.9, "centre_eV": -3.49, "lower_mark_eV": -6.1, "upper_mark_eV": -1.4}, "Ge 4s": {"electrons_per_atom": 1.3, "centre_eV": -9.44, "lower_mark_eV": -11.4, "upper_mark_eV": -3.4}, "Ge 4p": {"electrons_per_atom": 2.7, "centre_eV": -4.15, "lower_mark_eV": null, "upper_mark_eV": -0.7}, "P 3p": {"electrons_per_atom": 3.4, "centre_eV": -5.19, "lower_mark_eV": -7.4, "upper_mark_eV": -1.3}}, "states_at_the_fermi_level_per_eV_per_atom": 0.52, "mean_states_per_eV_per_atom_in_ranges_from_the_fermi_level": {"−1.5 to 0 eV": 0.5, "−0.3 to 0 eV": 0.45, "0 to 0.3 eV": 0.51, "0 to 1.5 eV": 0.4}, "shares_at_the_fermi_level_percent": {"Ir 5d": 34, "La 5d": 27, "P 3p": 17, "Ge 4p": 7, "La 4f": 5, "Ge 4s": 2, "the rest": 10}, "states_at_the_fermi_level_per_eV_per_atom_of_its_element": {"La 5d": 0.69, "La 4f": 0.12, "Ir 5d": 0.43, "Ge 4s": 0.086, "Ge 4p": 0.34, "P 3p": 0.29}}, "structure": {"cell": {"a": 4.191, "c": 9.866}, "sites": [["La", "2g", 0, 0.5, 0.2546], ["Ir", "1a", 0, 0, 0], ["Ir", "1b", 0.5, 0.5, 0], ["Ir", "2g", 0, 0.5, 0.625], ["Ge", "1c", 0.5, 0.5, 0.5], ["P", "1d", 0, 0, 0.5], ["P", "2g", 0, 0.5, 0.8642]], "relaxed_in": "r²SCAN", "starting_structure": "a calculated one from the Alexandria database"}, "ground_state": {"method": "r²SCAN", "program": "our DFT code", "energy_above_hull_meV_per_atom": 56, "magnetic_order": "none"}, "notes_on_the_results": {"notes": ["Part of La 5d lies far down, among the s bands, which pull its lower mark down to −9.6 eV, so that isn't given as a value.", "Part of Ge 4p lies far down, among the s bands, which pull its lower mark down to −9.1 eV, so that isn't given as a value.", "Within 1.5 eV of the Fermi level the density of states, per eV and atom and averaged over about 0.1 eV, is highest (0.66) at the lower end of that range. Within 1.5 eV of the Fermi level it is lowest (0.26) at +1.20 eV."]}, "run_times": {"this_property": ["Our DFT code, r²SCAN single point with density of states (10 atoms, 324 k-points, 1,792-point k-mesh for the density of states): 40 s on 16 vCPUs (Intel Xeon)."]}}